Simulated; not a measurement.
{"formula": "Y2Co3P4", "space_group": "P-4m2", "property": "optical response and colour of a metal", "method": {"name": "r²SCAN", "program": "dft", "known_error": "In our tests on 21 metals, its reflectance near 633 nm missed the measured one by 4 percentage points in the median, but by 19 to 28 in copper, TiN and AuAl₂, and in an earlier test by 38 in VN."}, "notes": ["The spectrum is that of independent particles, without local fields or spin–orbit coupling. The free electrons' damping isn't calculated, but taken as 0.1 eV. The transitions between bands are smeared by 0.1 eV, and their lifetimes, which would smooth peaks and dips, are left out.", "A reflectance is a flat surface's at normal incidence, and the colour is that of its mirror reflection in daylight. They and ε are means over polarisations. The film is free-standing and has that mean ε, and the sunlight is AM1.5G. The sphere is far smaller than the wavelength, and a value for a range is a mean over photon energy.", "These are the figures of the magnetic order that is given, and can change much with that order. The plasma energy and colour can be far off if the moments are false.", "The lowest plasmon is taken as the first energy at which ε₁ rises through zero with an ε₂ under 2, or under 5 if that zero is sharp. The strongest peak of energy loss can lie far higher. Over 8 eV ε₁ often grazes zero, so the plasmon can be many eV wide, and another zero could have counted. Its energy hasn't been tested against measurement.", "The remaining notes are on the crystal's structure and ground state.", "r²SCAN puts the magnetic metals Cr, Fe and Co too low in energy beside many of their compounds, so one that has been made can seem unstable, most of all where that element is among its competing phases.", "r²SCAN can give a metal moments that are too large, or that the real one lacks, and can choose the wrong order."], "caution": "The crystal's structure or ground state is in some doubt; see the notes after the results.", "values": {"unscreened_plasma_energy_of_free_electrons_eV": 3.23, "least_unscreened_plasma_energy_over_polarisations_eV": 3.12, "polarisation_of_plasmon_and_onset": "none, as they are those of the mean ε", "lowest_plasmon_eV": 18.87, "interband_onset_eV": null, "reflectance_percent": {"450 nm": 44, "550 nm": 43, "633 nm": 47, "650 nm": 47}, "permittivity_at_633_nm": {"ε1": 3.2, "ε2": 16}, "interband_ε2": {"0.5 eV": 51, "0.75 eV": 39, "1 eV": 23, "1.25 eV": 18, "1.5 eV": 17, "2 eV": 15, "3 eV": 11, "5 eV": 8.1}, "colour_CIELAB": {"L*": 72, "a*": 2, "b*": 1, "C*": 3}, "sunlight_absorbed_by_an_opaque_piece_percent": 50, "daylight_through_a_10_nm_film_percent": 32, "width_of_hyperbolic_range_eV": 0.0, "absorption_of_a_small_sphere_in_water_um2_per_um3": {"400 to 700 nm": 16, "700 to 1350 nm": 6.8}, "mean_interband_ε2_from_800_to_2500_nm": 27}, "structure": {"cell": {"a": 3.83, "c": 9.125}, "sites": [["Y", "2g", 0, 0.5, 0.2624], ["Co", "1a", 0, 0, 0], ["Co", "1b", 0.5, 0.5, 0], ["Co", "1c", 0.5, 0.5, 0.5], ["P", "2g", 0, 0.5, 0.6159], ["P", "2g", 0, 0.5, 0.8762]], "relaxed_in": "r²SCAN", "starting_structure": "a calculated one, made by putting other elements into a structure from the Materials Project or the Crystallography Open Database and relaxing it with the learned potential PET-OMat"}, "ground_state": {"method": "r²SCAN", "program": "dft", "energy_above_hull_meV_per_atom": 52, "magnetic_order": "ferrimagnetic", "kind_of_order_is_decided_in_this_method": false}, "notes_on_the_results": {"notes": ["The free electrons' plasma energy is 3.23 eV (3.3 across c and 3.1 along c). The mean ε₁ first rises through zero at 1.20 eV, but with an ε₂ of 19 that is too damped to count as a plasmon. The lowest zero that is sharp, or has little loss, is the plasmon at 18.87 eV.", "The mean ε₂ of the transitions between bands is already over 1 at 0.3 eV, the lowest energy that is looked at, so no onset is given. A clear window, in which it stays under 1 just above the plasmon, is looked for only where the plasmon lies under 5 eV.", "At 633 nm, by axis, ε is 5.1 + 15i across c and −0.46 + 17i along c. Depending on the polarisation, it reflects 45% across c and 52% along c, a contrast of 7 points.", "The absorption of a small sphere of it in water has no strong, clear peak between 0.5 and 5 eV, but rises to 49 μm² per μm³ by 5 eV. The sphere's plasmon needs ε₁ near −3.5 and a small ε₂.", "From 6.57 eV to 7.07 eV, ε₁ is negative for one polarisation and positive for another, and that is the widest of several such stretches. But to count as hyperbolic it has to be larger in size than ε₂ in both, and no such range is 0.05 eV wide. Within that stretch it comes nearest at 6.80 eV, where ε is 0.96 + 7.8i across c and −1.3 + 11i along c.", "The remaining notes are on the crystal's structure and ground state.", "The magnetic order is undecided, since the lowest states are too close to rank with confidence."]}, "run_times": {"this_property": ["r²SCAN single point with independent-particle optics (9 atoms, 648 k-points, 324-point k-mesh for the optics, 115 bands, k·p interpolation between the k-points, spin-polarised): 2.5 min on 4 vCPUs (AMD EPYC)."]}}